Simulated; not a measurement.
{"formula": "Ta2BC", "space_group": "Cmcm", "property": "plasma frequency and Fermi velocity", "method": {"name": "r²SCAN", "program": "The DFT code and BoltzTraP2 26.3.1", "known_error": "In our tests on 28 metals, its plasma frequencies missed the measured ones by 13% in the median and were mostly too high, most of all in the magnets Fe and FeSn, at 1.7 and 2.6 times the measured."}, "notes": ["BoltzTraP2 interpolated the bands from 1023 irreducible k-points. The sums over the Fermi surface are at 300 K, without spin–orbit coupling. The plasma frequency is Drude's, unscreened. All electrons are taken to have one mean free path λ, which isn't calculated. Correlations that make electrons heavier are left out."], "values": {"plasma_frequency_eV": 5.1, "rms_fermi_velocity_1e5_m_per_s": 6.02, "resistivity_times_mean_free_path_1e-16_ohm_m2": 12.6, "lowest_plasma_frequency_eV": 4.94, "highest_plasma_frequency_eV": 5.3, "resistivity_times_mean_free_path_along_best_axis_1e-16_ohm_m2": 12.3, "resistivity_times_mean_free_path_along_worst_axis_1e-16_ohm_m2": 13.0}, "structure": {"cell": {"a": 3.209, "b": 18.002, "c": 3.134}, "sites": [["Ta", "4c", 0, 0.0719, 0.25], ["Ta", "4c", 0, 0.3088, 0.25], ["B", "4c", 0, 0.4728, 0.25], ["C", "4c", 0, 0.1898, 0.25]], "relaxed_in": "r²SCAN", "starting_structure": "a calculated one from the Alexandria database"}, "ground_state": {"method": "r²SCAN", "program": "dft", "energy_above_hull_meV_per_atom": 46, "magnetic_order": "none"}, "notes_on_the_results": {"notes": ["The plasma frequency is 5.30 eV along a, 5.07 along c and 4.94 along b, with a root mean square of 5.10. On their own k-mesh, these sums have 0.31 states per eV and atom at the Fermi level.", "The resistivity times λ is 12.3 × 10⁻¹⁶ Ω m² along b, 12.4 along a and 13.0 along c, with a harmonic mean of 12.6."]}, "run_times": {"this_property": ["r²SCAN single point with band energies (8 atoms, 528 k-points, bands at 160 k-points): 11 s on 4 vCPUs (AMD EPYC).", "r²SCAN single point with band energies, 4 runs (8 atoms, 528 k-points): from 7 s (bands at 398 k-points) to 10 s (bands at 1,023 k-points) on 16 vCPUs (AMD EPYC), summing to 34 s.", "BoltzTraP2, band interpolation and Boltzmann transport, 3 runs (8 atoms, 5 bands): from 8 s (160 irreducible k-points) to 11 s (1,023 irreducible k-points) on 4 vCPUs (Intel Xeon), summing to 28 s.", "Together these used 12 vCPU-minutes."]}}